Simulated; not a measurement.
{"material": "amorphous B₂O₃", "nominal_atomic_percent": {"B": 40.0, "O": 60.0}, "how_its_cells_were_made": "The learned potential PET-MAD-S 1.6 cooled 6 melts of about 100 atoms (starting temperature 2800 to 3700 K) at 76 to 100 K/ps, with its pressure corrected to DFT's, to 45% of their starting temperature, and then to 300 K in a few ps. VASP, in r²SCAN+rVV10 without spin, then relaxed each glass's atoms and volume at 0 K. Springs kept the hot anions from pairing. So fast a quench leaves more disorder than a real glass has, and the composition may really crystallise or unmix.", "cell": "Number 1 of 6. One cell's values scatter about the glass's.", "atoms_in_the_cell": {"B": 40, "O": 60}, "structure": {"method": "A learned potential's quench, last relaxed in r²SCAN+rVV10 by our DFT code.", "cubic_cell_side_angstrom": 10.565, "positions_angstrom": {"B": [[7.83, 6.89, 8.8], [8.0, 0.8, 3.29], [5.89, 1.7, 4.02], [0.09, 8.37, 0.28], [8.74, 4.77, 7.98], [10.37, 4.22, 4.21], [2.72, 7.88, 2.79], [7.05, 1.56, 6.26], [0.59, 2.21, 0.07], [9.98, 10.09, 3.23], [4.96, 7.33, 0.49], [6.86, 3.5, 10.23], [4.33, 4.63, 7.39], [5.48, 9.68, 10.32], [7.66, 9.26, 9.15], [5.67, 6.07, 4.41], [0.83, 6.29, 5.58], [1.7, 8.66, 9.14], [3.19, 6.41, 4.74], [2.67, 6.57, 0.87], [8.36, 10.11, 6.89], [4.31, 1.24, 9.37], [1.56, 4.51, 0.02], [3.08, 10.38, 3.5], [5.25, 6.91, 8.0], [9.93, 7.8, 2.5], [6.54, 6.29, 2.04], [2.48, 1.3, 7.8], [4.68, 2.93, 0.46], [2.68, 10.45, 5.92], [1.11, 10.48, 0.0], [3.98, 1.84, 2.49], [3.52, 8.56, 7.39], [8.82, 5.66, 2.87], [6.3, 3.35, 7.76], [9.43, 7.87, 6.24], [10.08, 1.82, 3.86], [2.33, 3.62, 8.37], [9.15, 2.94, 9.59], [7.78, 5.89, 5.97]], "O": [[2.87, 6.69, 3.44], [7.8, 10.15, 8.14], [1.38, 1.17, 0.45], [6.64, 0.87, 3.21], [8.14, 3.15, 10.5], [3.45, 0.58, 2.43], [5.66, 6.4, 3.09], [5.44, 3.96, 6.93], [2.5, 8.15, 8.19], [4.75, 2.25, 3.54], [3.96, 6.39, 0.44], [4.82, 8.16, 7.66], [3.34, 9.31, 6.27], [2.21, 6.38, 5.67], [7.0, 2.2, 7.47], [10.03, 1.95, 9.92], [7.7, 5.59, 2.12], [4.29, 2.56, 9.74], [8.72, 1.91, 3.65], [6.21, 1.99, 5.3], [9.99, 7.56, 1.16], [6.82, 9.52, 10.19], [0.27, 5.16, 5.08], [3.74, 0.89, 8.18], [9.31, 9.22, 6.48], [8.69, 5.84, 8.82], [1.74, 5.6, 0.83], [6.53, 6.71, 8.42], [10.55, 8.86, 3.12], [2.36, 7.79, 1.47], [7.93, 0.52, 6.02], [6.48, 3.92, 9.0], [1.82, 2.35, 8.41], [0.11, 9.73, 0.55], [2.85, 0.42, 4.69], [0.86, 3.47, 0.53], [8.26, 4.82, 6.69], [1.88, 9.96, 9.56], [6.81, 5.69, 5.04], [9.32, 3.61, 8.42], [0.12, 7.34, 6.1], [4.93, 0.35, 10.17], [4.36, 5.88, 7.92], [6.21, 6.92, 0.88], [0.2, 2.91, 4.32], [3.16, 3.92, 7.33], [8.26, 7.16, 6.14], [2.04, 4.57, 9.31], [9.46, 4.52, 3.23], [2.96, 9.04, 3.43], [0.75, 7.87, 9.75], [3.78, 2.7, 1.45], [4.69, 8.61, 0.09], [9.32, 6.88, 3.3], [1.89, 0.61, 6.79], [8.36, 8.09, 9.14], [5.93, 3.42, 0.68], [0.14, 0.62, 3.64], [4.49, 6.12, 5.12], [8.63, 10.19, 2.97]]}}, "density": {"method": "The volume that VASP's r²SCAN+rVV10 gave after the learned potential's quench.", "known_error": "It was 4% from the measured density (root mean square) in 45 oxide glasses and dense films.", "g_per_cm3": 1.96}, "thermal_conductivity": {"method": "Calculated by the harmonic theory of Allen and Feldman, in r²SCAN+rVV10 without spin, by our plane-wave PAW DFT code. That relaxed the cell's atoms again at its volume, to 0.003 eV/Å, and found its force constants by perturbation theory, at 500 eV and Γ. They were interpolated to 4×4×4 wavevectors, with the long-ranged forces of the Born charges. A mode's diffusivity sums its couplings to the others by the heat flux, and we gave that sum's delta function a Gaussian's standard deviation of 2.1 meV, which is four spacings of the lower half of the modes. The modes have Bose–Einstein statistics, and the structure is frozen at every temperature. Anharmonicity, the long free paths of sound waves, any electrons' heat and a film's interfaces are left out.", "known_error": "It usually reads low, and it failed its check on films. For about 55 bulk oxide glasses at room temperature, it gave a median 0.8 of the measured value, and 0.65 to 1.1 for eight in ten. About a quarter of those were measured as diffusivities, which we multiplied by our own heat capacities. For 19 oxide and nitride films the median was 0.8 too, but that range was 0.5 to 1.6, and it predicted the changes between one laboratory's films no better than assuming none. In–Zn and In–Ga–Zn oxides read 0.45 to 0.75, and no oxide of Hf or Zr could be checked. Other temperatures are nearly unchecked, and the cold values can be much lower still, as Si₃N₄'s was at 100 K.", "cautions": ["Some of these results are doubtful; see the notes after them."], "at_300_k_w_per_m_k": 0.631, "along_x_y_and_z_at_300_k_w_per_m_k": [0.543, 0.765, 0.584], "by_temperature_w_per_m_k": {"100 K": 0.276, "150 K": 0.372, "200 K": 0.463, "250 K": 0.55, "300 K": 0.631, "400 K": 0.771, "500 K": 0.882, "600 K": 0.966}, "notes_on_the_results": {"cautions": ["In this cell, some interpolated modes away from Γ are imaginary, and are left out."]}}, "dielectric_response": {"method": "Perturbation theory in r²SCAN+rVV10 by our DFT code, on a shifted 2×2×2 mesh, with the ions' part from the harmonic modes at Γ. One soft mode can dominate that part in a cell.", "known_error": "These weren't themselves checked against measurements. In 356 oxide cells both constants were a median 2% above those of a method in VASP, whose static constant erred by about 25% against measured oxides. That one was 1.6 to 1.8 times too high for five of nine films with much La or Zr, and only 0.4 to 0.6 of the four highest measured constants, those of Nb₂O₅, SrTa₂O₆, LaLuO₃ and a bismuth borate.", "electronic_dielectric_constant": 2.24, "static_dielectric_constant": 3.5, "mean_born_charges_e": {"B": 2.28, "O": -1.52}}, "run_times": ["r²SCAN+rVV10 relaxation, perturbation theory with a field and Allen–Feldman sums in our DFT code (100 atoms): 348 s on 16 vCPUs (AMD EPYC)."]}